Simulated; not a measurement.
{"property": "core-level binding energies and their shifts (XPS)", "surface": "bare anatase TiO₂(101)", "species": "N2O (nitrous oxide), adsorbed whole. 1 of its N is bonded to 1 Ti of the surface.", "structure_from": "r²SCAN+rVV10 in our DFT code relaxed it, after a search with a learned potential. It's the lowest structure found in which the adsorbate stays whole, and its reactions, which may lead lower, weren't searched for. In that functional it lies at -0.52 eV from the clean slab and the free adsorbate.", "series": ["Core levels after adsorption of oxidants on bare anatase TiO₂(101), changing the oxidant", "Core levels after adsorption of N2O on bare oxides, changing the oxide"], "slab": "The slab was cut from the bulk crystal, with 4 corrugated layers, of which the lowest is held. Its back is bare and relaxed. Here its cell has 97 O, 48 Ti and 2 N in all, on 1.16 nm², which makes 0.86 of the added species per nm².", "definition": "A binding energy is the energy that takes one electron out of that atom's core shell, with the other electrons relaxed and the nuclei held, as in the main line of an X-ray photoelectron spectrum (XPS). It counts from the clean face's vacuum level, with the substrate's own lines held where they are on the clean face, as spectra are aligned in practice. A measured spectrum counts from the sample's Fermi level, and so lies several eV lower, so it's the distances between the lines here, the substrate's included, that compare with one. A shift is this line less the other, so that a positive one is a higher binding energy. Its initial-state part is the change in the depth of the shell's Kohn–Sham level without a hole, and its final-state part is the rest, which is negative where the hole is better screened. Satellites, multiplets and vibrations are left out.", "method": "Plane-wave PAW DFT in VASP 6.6.1, in r²SCAN, HSE06 and PBEsol, all on that one structure, with a cutoff of 450 eV, real-space projectors, Gaussian smearing of 0.05 eV, the Γ point, and the Coulomb kernel cut off across the vacuum. The PAW files are O, Ti_sv and N_GW. Each energy is the difference of two self-consistent total energies, with and without the hole (ΔSCF). The hole is spherical and has no spin, and the rest of the core is frozen. The runs have no spin. The electron leaves the slab. Our own classical correction turns the thin slab, with a hole in every cell, into a thick solid with one hole. It treats the hole as a charge in a layered dielectric (after Komsa and Pasquarello, Phys. Rev. Lett. 110, 095505, 2013), whose permittivity is the slab's own answer to a field in r²SCAN. With a hole the bands' fillings are held, with few or no empty bands, so VASP's warnings of too few bands and of their order are expected. The energy is minimised until a step gains under 3 meV, or for at most 16 steps (twice, if those still gain over 30), in PBEsol from the ground state's orbitals, and then in each other functional from the last one's. That aims at the state which grows out of the ground state, though where the hole pulls an empty level down, electrons can drift into it. Charges are Bader's, from critic2, and count the hole's own. They're only a rough guide to a shift, since a hole makes its atom's basin swell, and the border between two atoms of one element moves easily. So a species' gain of Bader electrons overstates what the hole draws from the slab, most of all where its atom is bonded to the surface. A bond here is a distance within about 0.4 Å of the sum of two covalent radii.", "scale": "The calculation gives only differences, so each functional is made to match one measured line of each element, which no shift depends on: N 1s at 405.52 eV in NH3 gas (as given by Jana and Herbert, 2023); O 1s at 539.9 eV in H2O gas (as given by Ozaki et al., 2016); Ti 2p3/2 at 453.8 eV from the Fermi level in titanium (as given by the X-Ray Data Booklet), with HSE06 made to match r²SCAN on TiCl4 gas instead. ", "known_errors": "Our lab check was on OH, water and small molecules on oxides, half of them on TiO₂. r²SCAN missed 14 measured shifts between two lines of one element in one sample by 0.30 eV on average, or 11% of their mean size (HSE06 by 0.31 eV and PBEsol by 0.29 eV), and by 1.1 at most, and had the right sign in 14 of the 14 of 0.2 eV or more. It missed 4 distances between lines of unlike elements by 0.34 eV on average, or 0.16% (HSE06 by 0.26 eV and PBEsol by 0.53 eV), and by 0.5 at most. That met our own marks. A transition metal's own line in a compound is less sure: r²SCAN missed 6 measured shifts of Ti, Cr, Fe and Co between gases by 0.45 eV on average, or 18% (HSE06 by 0.30 eV). The scale of Ti is set in a metallic crystal, and carries over to other materials less well. On such scales r²SCAN's binding energies of gases were off from measurements by -0.1 to +0.1 eV for Sn, -1.2 to -0.3 eV for Ti, -1.1 to -0.3 eV for Cr, +0.3 to +0.4 eV for Fe and +0.2 to +0.9 eV for Co (at most 0.3%), and no other element was tested. A distance between such a line and another element's has that error too, and shifts between like compounds should be surer. On the molecules by which we chose the PAW files, r²SCAN's shifts differed on average from those of all-electron PySCF, whose whole core relaxes, by 0.04 eV for N (1%; 8 molecules; 0.02 eV in the final-state part alone), 0.03 eV for O (2%; 8 molecules; 0.05 eV in the final-state part alone) and 0.09 eV for Ti (3%; 3 molecules; 0.10 eV in the final-state part alone). In tests on a few insulators and semiconductors, a line moved by 0.03 eV on average and 0.16 at most with the holes twice as far apart, at the same coverage (21 holes, in PBEsol); by 0.03 eV on average and 0.10 at most with a thicker slab (9 holes, in PBEsol); by 0.01 eV on average and 0.08 at most with a finer k-mesh (15 holes, in PBEsol); by 0.03 eV on average and 0.13 at most with a cutoff of 600 eV and exact projectors (9 holes, in r²SCAN). Between our thin slabs of one compound, the distance of the substrate's own lines from each other varies by up to about 0.4 eV (0.7 in SrTiO₃). No shift of a surface species from a free molecule was checked against measurements, and such a one also has the error of the face's vacuum level. The lines are for this coverage, and include the field of the species in the other cells. In three PBEsol tests outside metals, a quarter of the coverage moved a line by 0.14 to 0.37 eV, or 14 to 27% of the species' change to the vacuum level. A line also depends on its structure: bonds 0.02 Å shorter moved one molecule's Hf 4f by 0.22 eV.", "substrate": {"about": "Its own lines are of a hole on one atom near the clean slab's middle, which is only 6 Å under its outermost atoms, moved by their initial-state shifts to the mean of that element's atoms there.", "binding_energy_eV": {"Ti 2p3/2": {"r²SCAN": 463.4, "HSE06": 463.7, "PBEsol": 462.98}, "O 1s": {"r²SCAN": 535.58, "HSE06": 535.64, "PBEsol": 535.67}}, "electronic_permittivity_in_the_slab's_middle_in_r²SCAN": 5.3, "change_of_the_vacuum_level_from_the_clean_face's_in_r²SCAN_eV": -0.26}, "lines": [{"line": "N 1s", "atom": "N1", "which_is": "N in N2O, bonded to N, and to Ti of the surface", "atoms_like_it_with_itself": 1, "bond_lengths_ang": {"N": [1.13], "surface Ti": [2.5]}, "height_over_the_clean_face's_outermost_heavy_atom_ang": 1.4, "doubt": "Its energy was slow to settle, probably as electrons drifted into a level that the hole pulls down. So every functional's value may include some or all of that transfer, and a measured line may be split, or lie higher. ", "binding_energy_eV": {"r²SCAN": 407.41, "HSE06": 407.73, "PBEsol": 407.26}, "shifts": [{"from": "free N2O's N bonded to N", "eV": {"r²SCAN": -1.11, "HSE06": -0.99, "PBEsol": -1.21}, "initial-state_part_in_r²SCAN_eV": 0.77, "final-state_part_in_r²SCAN_eV": -1.88}], "in_r²SCAN": {"bader_charge_without_and_with_the_hole_e": [0.28, -0.25], "species'_gain_of_bader_electrons_with_the_hole": 0.23, "correction_for_the_hole's_images_already_included_eV": 3.51}}, {"line": "O 1s", "atom": "O2", "which_is": "O in N2O, bonded to N", "atoms_like_it_with_itself": 1, "bond_lengths_ang": {"N": [1.17]}, "height_over_the_clean_face's_outermost_heavy_atom_ang": 2.5, "doubt": "Its energy was slow to settle, probably as electrons drifted into a level that the hole pulls down. So every functional's value may include some or all of that transfer, and a measured line may be split, or lie higher. ", "binding_energy_eV": {"r²SCAN": 540.81, "HSE06": 540.8, "PBEsol": 540.68}, "shifts": [{"from": "the substrate's own line", "eV": {"r²SCAN": 5.22, "HSE06": 5.16, "PBEsol": 5.01}, "initial-state_part_in_r²SCAN_eV": 2.94, "final-state_part_in_r²SCAN_eV": 2.28}, {"from": "free N2O's O bonded to N", "eV": {"r²SCAN": -1.0, "HSE06": -0.88, "PBEsol": -1.14}, "initial-state_part_in_r²SCAN_eV": 0.8, "final-state_part_in_r²SCAN_eV": -1.8}], "in_r²SCAN": {"bader_charge_without_and_with_the_hole_e": [-0.29, -0.21], "species'_gain_of_bader_electrons_with_the_hole": 0.2, "correction_for_the_hole's_images_already_included_eV": 3.53}}, {"line": "N 1s", "atom": "N3", "which_is": "N in N2O, bonded to N and O", "atoms_like_it_with_itself": 1, "bond_lengths_ang": {"N": [1.13], "O": [1.17]}, "height_over_the_clean_face's_outermost_heavy_atom_ang": 1.9, "doubt": "Its energy was slow to settle, probably as electrons drifted into a level that the hole pulls down. So every functional's value may include some or all of that transfer, and a measured line may be split, or lie higher. ", "binding_energy_eV": {"r²SCAN": 411.29, "HSE06": 411.78, "PBEsol": 410.96}, "shifts": [{"from": "free N2O's N bonded to N and O", "eV": {"r²SCAN": -1.3, "HSE06": -1.08, "PBEsol": -1.42}, "initial-state_part_in_r²SCAN_eV": 0.89, "final-state_part_in_r²SCAN_eV": -2.19}], "in_r²SCAN": {"bader_charge_without_and_with_the_hole_e": [0.02, -0.33], "species'_gain_of_bader_electrons_with_the_hole": 0.32, "correction_for_the_hole's_images_already_included_eV": 3.41}}, {"line": "Ti 2p3/2", "atom": "Ti4", "which_is": "surface Ti bonded to 5 O, and to N of the species", "atoms_like_it_with_itself": 1, "bond_lengths_ang": {"O": [1.8, 1.82, 1.97, 1.97, 2.05], "species N": [2.5]}, "height_over_the_clean_face's_outermost_heavy_atom_ang": -0.8, "binding_energy_eV": {"r²SCAN": 463.38, "HSE06": 463.63, "PBEsol": 462.97}, "shifts": [{"from": "the substrate's own line", "eV": {"r²SCAN": -0.02, "HSE06": -0.07, "PBEsol": -0.01}, "initial-state_part_in_r²SCAN_eV": -0.26, "final-state_part_in_r²SCAN_eV": 0.24}], "in_r²SCAN": {"bader_charge_without_and_with_the_hole_e": [2.28, 2.09], "correction_for_the_hole's_images_already_included_eV": 3.0}}], "agreement_of_the_functionals": {"shifts_whose_sign_they_agree_on": 4, "shifts_whose_sign_they_disagree_on": 0, "other_shifts_within_0.1_eV_of_zero_in_one_or_more": 1, "their_mean_span": "0.22 eV, or 13% of the shifts' mean size"}, "clean_face's_top_atoms'_binding_energies_in_r²SCAN_eV": ["O bonded to 2 Ti, 0.0 Å deep: 535.58", "Ti bonded to 5 O, 0.9 Å deep: 463.26", "O bonded to 3 Ti, 0.6 Å deep: 535.92", "Ti bonded to 6 O, 1.4 Å deep: 463.46", "O bonded to 3 Ti, 1.4 Å deep: 535.66", "O bonded to 3 Ti, 2.4 Å deep: 536.18"], "structure": {"about": "In Å, with z along the outward normal. The atoms with lines are numbered, and the rest of the species and the slab's nearest atoms follow.", "cell_ang": [[11.325, 0.0, 0.0], [0.0, 10.247, 0.0], [0.0, 0.0, 26.0]], "atoms": ["N1 0.00 0.00 0.00", "O2 -0.01 -1.99 1.13", "N3 0.00 -0.99 0.54", "Ti4 0.00 1.21 -2.18", "O 0.00 2.16 -3.71", "O 0.00 2.84 -1.35", "O -1.90 0.72 -2.07", "O 1.91 0.72 -2.06", "O 0.00 -0.73 -2.84", "Ti 0.00 3.98 -2.78", "O -1.86 -2.28 -1.40", "O 1.87 -2.28 -1.40", "Ti 1.89 -1.12 -2.83", "Ti -1.88 -1.12 -2.83"]}, "run_times": ["the ground state of a slab in VASP, in PBEsol and then r²SCAN and then HSE06, with its answer to a field (147 atoms): 2,760 s on 16 vCPUs (Intel Xeon).", "a core hole of a slab in VASP, in PBEsol and then r²SCAN and then HSE06, 4 runs (147 atoms): 2,278 to 3,120 s each on 16 vCPUs (AMD EPYC, Intel Xeon)."]}